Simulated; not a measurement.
{"formula": "MnAg2Zn4", "space_group": "Cmmm", "property": "relaxed structure and formation energy", "method": {"name": "r²SCAN", "program": "dft", "known_error": "On magnetic metals in our tests, it missed measured formation enthalpies by 0.08 eV per atom and volumes by 2% on average. Its competing phases and elements may have used any of our builds. Put on one zero, their energies agreed within 0.13 meV per atom in nine of ten, but about one magnetic run in fifty ended in another state."}, "notes": ["A learned potential took the relaxation's first steps, and DFT finished it. No distortion of lower symmetry was looked for, except any that an order of spins or orbitals brings, so the crystal may be unstable against one.", "The hull is built from a list of measured and predicted phases of these elements, in the same method. Most of those were relaxed by a learned potential and then loosely by DFT, which in a few left the potential's cell as it was.", "In our tests the cohesive energies of 22 transition metals missed by 0.4 eV per atom on average, and a compound carries its elements' errors in proportion.", "The states at the Fermi level are averaged over about 0.1 eV.", "A label such as Zn1 counts that element's sites, in the structure's order.", "The formation energy is relative to antiferromagnetic δ-Mn (lower in r²SCAN than its usual form), fcc Ag and hcp Zn.", "Our list of phases has no other structure of this formula, so none was compared.", "r²SCAN can give a metal moments that are too large, or that the real one lacks, and can choose the wrong order."], "caution": "Some of these results are doubtful; see the notes after them.", "values": {"formation_energy_eV_per_atom": -0.012, "energy_above_hull_meV_per_atom": 62, "cohesive_energy_eV_per_atom": 2.13, "band_gap_eV": 0.0, "states_at_fermi_level_per_eV_per_atom": 0.34, "unenhanced_sommerfeld_coefficient_mJ_per_K2_per_mol_of_atoms": 0.8, "density_g_per_cm3": 8.26, "volume_Å3_per_atom": 15.28, "magnetic_order": "ferromagnetic", "kind_of_order_is_decided_in_this_method": false, "net_moment_μB_per_formula_unit": 3.82, "dimensions_of_bonding": 3, "is_polar": false, "nearest_neighbours_Å": {"Zn–Zn": 2.66, "Mn–Zn": 2.7, "Ag–Zn": 2.77}, "neighbours": {"Mn": "8 Zn at 2.70 Å and 4 Mn (2 at 2.79 and 2 at 2.83 Å) [cuboctahedron]", "Ag": "4 Zn at 2.77 Å and 6 Ag (2 at 2.79, 2 at 2.83 and 2 at 2.85 Å)", "Zn1": "8 Zn (4 at 2.66, 2 at 2.79 and 2 at 2.83 Å) and 4 Ag at 2.77 Å [cuboctahedron]", "Zn2": "8 Zn (4 at 2.66, 2 at 2.79 and 2 at 2.83 Å) and 4 Mn at 2.70 Å [cuboctahedron]"}, "lowest_mixture_of_other_formulas": [{"formula": "MnZn3", "space_group": "Pm-3m", "share_of_atoms": 0.571, "formation_energy_eV_per_atom": -0.101, "structure_is_from": "the Materials Project"}, {"formula": "Ag2Zn", "space_group": "P-62m", "share_of_atoms": 0.429, "formation_energy_eV_per_atom": -0.038, "structure_is_from": "Alexandria"}], "energy_above_that_mixture_meV_per_atom": 62}, "structure": {"cell": {"a": 2.831, "b": 27.046, "c": 2.794}, "sites": [["Mn", "2a", 0, 0, 0], ["Ag", "4j", 0, 0.2958, 0.5], ["Zn", "4i", 0, 0.133, 0], ["Zn", "4j", 0, 0.4325, 0.5]], "relaxed_in": "r²SCAN", "before_relaxation": {"source": "a calculated one from the Alexandria database", "space_group": "Cmmm", "cell": {"a": 2.82, "b": 27.549, "c": 2.801}, "sites": [["Mn", "2a", 0, 0, 0], ["Ag", "4j", 0, 0.2958, 0.5], ["Zn", "4i", 0, 0.1318, 0], ["Zn", "4j", 0, 0.4366, 0.5]]}}, "notes_on_the_results": {"notes": ["The magnetic order is undecided, since the lowest states are too close to rank with confidence."]}, "run_times": {"relaxation_and_ground_state": ["The learned potential PET-OMat, first guess at the structure, which DFT may not use (7 atoms): 11 s on 4 vCPUs (Intel Xeon).", "r²SCAN single point, 9 runs (7 atoms, spin-polarised): from 11 s (112 k-points) to 37 s (600 k-points, light settings) on 4 vCPUs (Intel Xeon), summing to 3.9 min.", "r²SCAN single point, 14 runs (spin-polarised): from 17 s (14 atoms, 196 k-points, light settings) to 2.1 min (28 atoms, 280 k-points) on 16 vCPUs, summing to 11 min.", "r²SCAN relaxation, 5 runs (spin-polarised): from 23 s (7 atoms, 360 k-points, 6 steps) to 3.3 min (28 atoms, 280 k-points, 5 steps) on 16 vCPUs (Intel Xeon), summing to 6.4 min.", "r²SCAN single point with band energies (7 atoms, 1,120 k-points, bands at 356 k-points, spin-polarised): 23 s on 16 vCPUs (Intel Xeon).", "Together these used 5.1 vCPU-hours."]}}